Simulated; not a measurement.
{"formula": "FeNiAl2", "space_group": "P4/mmm", "property": "magnetic moments under pressure", "method": {"name": "r²SCAN, from cells of slightly less and more volume with the shape and atoms relaxed, at 0 K", "program": "dft", "known_error": "In our tests of r²SCAN on three strongly magnetic metals, the net moment's fall with pressure was within 12% of the measured one in two of them, but three times too small in YFe₂, and in 29 crystals whose d ln m/d ln V was 1 or more, another meta-GGA found no magnetic order in half, and typically differed by a factor of two in the rest."}, "notes": ["The remaining notes are on the crystal's structure and ground state.", "r²SCAN puts the magnetic metals Cr, Fe and Co too low in energy beside many of their compounds, so one that has been made can seem unstable, most of all where that element is among its competing phases.", "r²SCAN can give a metal moments that are too large, or that the real one lacks, and can choose the wrong order."], "values": {"log_moment_slope_with_log_volume": 3.34, "hydrostatic_bulk_modulus_GPa": 140}, "structure": {"cell": {"a": 4.057, "c": 2.89}, "sites": [["Fe", "1a", 0, 0, 0], ["Ni", "1c", 0.5, 0.5, 0], ["Al", "2e", 0, 0.5, 0.5]], "relaxed_in": "r²SCAN", "starting_structure": "a calculated one from the Open Quantum Materials Database"}, "ground_state": {"method": "r²SCAN", "program": "dft", "energy_above_hull_meV_per_atom": 14, "magnetic_order": "antiferromagnetic"}, "notes_on_the_results": {"notes": ["With 2% less and more volume (steps of 0.02 in ln V), and the shape and atoms relaxed, in the same magnetic order, the pressure changes by +2.87 and −2.71 GPa, which is a bulk modulus of 140 GPa. Each 1% of volume changes a by 0.36% and c by 0.29%.", "The integral of the spin density's size, which is 0.54 μB per atom, changes by −7.22% when squeezed and by +6.13% when stretched, so d ln m/d ln V is 3.34."]}, "run_times": {"this_property": ["r²SCAN relaxation in a fixed cell, 5 runs (8 atoms, 864 k-points, spin-polarised, 1 step): 6 to 12 s each on 16 vCPUs (AMD EPYC), summing to 45 s."]}}